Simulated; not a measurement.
{"formula": "K3Na(SeO4)2", "space_group": "P-3m1", "property": "electric field gradients and quadrupole couplings", "method": {"name": "r²SCAN", "program": "dft", "known_error": "In our tests on 74 crystals, 83 quadrupole couplings of various elements lay typically 10% from the measured ones, and within 25% four times in five, though small ones can be far off."}, "notes": ["The gradients are for atoms at rest. Vzz is the tensor's principal value of largest size. A coupling is the size of eQVzz/h, for the isotope's tabulated quadrupole moment Q (Stone, IAEA, INDC(NDS)-0833, 2021). A site's number counts its element's sites in the structure's order.", "The remaining notes are on the crystal's structure and ground state.", "A measured crystal that otherwise matches it is reported with a distortion to a lower symmetry, which the calculated one lacks.", "The gap in r²SCAN is typically 20 to 30% too narrow, by our tests."], "structure": {"cell": {"a": 5.84, "c": 7.478}, "sites": [["K", "1a", 0, 0, 0], ["K", "2d", "1/3", "2/3", 0.3373], ["Na", "1b", 0, 0, 0.5], ["Se", "2d", "1/3", "2/3", 0.778], ["O", "2d", "1/3", "2/3", 0.9956], ["O", "6i", 0.181, 0.819, 0.698]], "relaxed_in": "r²SCAN", "starting_structure": "a calculated one from the Materials Project"}, "values": {"sites": {"K1": {"Vzz_1e21_V_per_m2": -1.82, "asymmetry": 0.0, "isotope": "39K", "quadrupole_coupling_size_MHz": 2.65, "highest_NQR_line_MHz": 1.32}, "K2": {"Vzz_1e21_V_per_m2": -0.007, "asymmetry": 0.0, "isotope": "39K", "quadrupole_coupling_size_MHz": 0.0098, "highest_NQR_line_MHz": 0.0049}, "Na": {"Vzz_1e21_V_per_m2": -0.22, "asymmetry": 0.0, "Vzz_axis": "along c", "isotope": "23Na", "quadrupole_coupling_size_MHz": 0.545, "highest_NQR_line_MHz": 0.273}, "Se": {"Vzz_1e21_V_per_m2": -2.86, "asymmetry": 0.0}, "O1": {"Vzz_1e21_V_per_m2": 17.4, "asymmetry": 0.0, "isotope": "17O", "quadrupole_coupling_size_MHz": 10.8, "highest_NQR_line_MHz": 3.23}, "O2": {"Vzz_1e21_V_per_m2": 16.6, "asymmetry": 0.0, "isotope": "17O", "quadrupole_coupling_size_MHz": 10.3, "highest_NQR_line_MHz": 3.08}}}, "ground_state": {"method": "r²SCAN", "program": "dft", "energy_above_hull_meV_per_atom": 0, "magnetic_order": "none"}, "run_times": {"this_property": ["r²SCAN single point with electric field gradients (14 atoms, 240 k-points): 10 s on 4 vCPUs (AMD EPYC)."]}}